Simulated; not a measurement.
{"material": "amorphous La₀.₅Sc₀.₅O₁.₂₉N₀.₁₄ on GaN", "family": "amorphous insulators on GaN and silicon carbide", "design": {"channel": "GaN", "host": "Sc", "guest": "La", "share": 0.5, "nitrogen": 0.1}, "what": "one periodic stack of amorphous La₀.₅Sc₀.₅O₁.₂₉N₀.₁₄ and GaN(0001), with two interfaces", "formula": "Ga120La21Sc21H18N126O63", "method": "Quenched from the melt with the learned potential PET-MAD, and partly relaxed in r²SCAN with the channel's inner planes held. The barriers use this stack's line-up, HSE06 edges for the channel, and dielectric-dependent PBE0 edges for the vibrating glass. The channel is two mirrored halves, whose backs are capped with hydrogen and face each other across a gap.", "check_against_measurements": {"summary": "Barriers for holes were compared with 18 photoemission values from three groups, mostly of simple oxides on GaN. A change of insulator within one group's values was 0.63 eV off, against 1.03 eV for predicting no change, but among the metal oxides alone it was hardly better than predicting no change. Barriers for electrons failed the same check (1.6 eV off, no better than no change), and oxynitrides, the interface's own dipole and the other properties are unchecked.", "properties": {"barrier for holes": {"bar": "missed, with an error in a change of 0.63 eV, where 0.5 was allowed and predicting no change gives 1.03", "least_change_taken_as_resolved": "0.65 eV"}}, "failed": {"barrier for electrons": "an error in a change of 1.63 eV, against a bar of 0.50 and 1.60 for predicting no change"}}, "known_limit": "Against 12 measured cases on GaN and SiC, ten of this method's conduction edges were within about 0.8 eV, as often high as low. MgO's was about 3 eV too low, and that of an oxide of Al and Ti 1.5 eV too high. So a change in the barrier for electrons between insulators was no better than predicting none.", "caveats": ["By our own rule, a cell is partly crystallised if its cations' strongest Bragg peak is over half a perfect crystal's. Glassy ones have 0.15 to 0.4 of it, and some lie between.", "The hybrid's gaps of these glasses can miss those of real films by about 2 eV either way. Silica's is 9.9 eV against a measured 8.9 (Afanas'ev and Stesmans, 2000), and MgO's barriers on GaN are 2.3 eV for holes and 0.1 for electrons, against a measured 1.2 and 2.8 (Supardan and colleagues, 2019)."], "against_photoemission": "This very pair wasn't compared. In the check's La₂O₃ on GaN, the barrier for holes is 0.97 eV below one group's measured value. Nitrogen moves the valence edge, and this design may miss by another amount.", "quench_ps": 13.8, "partly_crystallised": false, "strongest_bragg_peak_of_the_cations": 0.322, "barriers_ev": {"electrons": 1.094, "holes": 0.188}, "r2scan_gap_at_one_k_point_ev": 1.876, "largest_force_left_ev_angstrom": 0.102, "structure_from_learned_potential": {"lattice_angstrom": [[9.567, 5.524, 0.0], [-9.567, 5.524, 0.0], [0.0, 0.0, 46.107]], "sites_fractional": [["Ga", 0.9994, 0.4929, 0.6104], ["Ga", 0.1674, 0.8261, 0.6067], ["Ga", 0.0003, 0.9941, 0.5973], ["Ga", 0.1658, 0.3291, 0.6053], ["Ga", 0.3303, 0.659, 0.6104], ["Ga", 0.3172, 0.1486, 0.6109], ["Ga", 0.4994, 0.4982, 0.6076], ["Ga", 0.672, 0.8337, 0.6106], ["Ga", 0.4957, 0.9963, 0.6135], ["Ga", 0.6593, 0.3269, 0.6118], ["Ga", 0.836, 0.6608, 0.6076], ["Ga", 0.8297, 0.1645, 0.6079], ["N", 0.1645, 0.6569, 0.5946], ["N", 0.3324, 0.9938, 0.5944], ["N", 0.1652, 0.1631, 0.592], ["N", 0.3332, 0.4971, 0.594], ["N", 0.5001, 0.8292, 0.5968], ["N", 0.4905, 0.3231, 0.5965], ["N", 0.6703, 0.6651, 0.5947], ["N", 0.8336, 0.9986, 0.5936], ["N", 0.6607, 0.1616, 0.596], ["N", 0.8311, 0.4912, 0.5959], ["N", 0.0, 0.8266, 0.593], ["N", 0.9977, 0.3301, 0.5941], ["Ga", 0.1667, 0.6643, 0.5524], ["Ga", 0.3347, 0.0001, 0.5527], ["Ga", 0.1698, 0.1689, 0.5502], ["Ga", 0.3343, 0.5012, 0.5519], ["Ga", 0.4994, 0.8334, 0.5539], ["Ga", 0.499, 0.3315, 0.5535], ["Ga", 0.667, 0.667, 0.5524], ["Ga", 0.8302, 0.9998, 0.5509], ["Ga", 0.6641, 0.1656, 0.5534], ["Ga", 0.8327, 0.4973, 0.553], ["Ga", 0.0001, 0.8297, 0.5503], ["Ga", 0.9992, 0.3335, 0.552], ["N", 0.0, 0.5, 0.5383], ["N", 0.1667, 0.8333, 0.5383], ["N", 0.0, 0.0, 0.5383], ["N", 0.1667, 0.3333, 0.5383], ["N", 0.3333, 0.6667, 0.5383], ["N", 0.3333, 0.1667, 0.5383], ["N", 0.5, 0.5, 0.5383], ["N", 0.6667, 0.8333, 0.5383], ["N", 0.5, 0.0, 0.5383], ["N", 0.6667, 0.3333, 0.5383], ["N", 0.8333, 0.6667, 0.5383], ["N", 0.8333, 0.1667, 0.5383], ["Ga", 0.0, 0.5, 0.4959], ["Ga", 0.1667, 0.8333, 0.4959], ["Ga", 0.0, 0.0, 0.4959], ["Ga", 0.1667, 0.3333, 0.4959], ["Ga", 0.3333, 0.6667, 0.4959], ["Ga", 0.3333, 0.1667, 0.4959], ["Ga", 0.5, 0.5, 0.4959], ["Ga", 0.6667, 0.8333, 0.4959], ["Ga", 0.5, 0.0, 0.4959], ["Ga", 0.6667, 0.3333, 0.4959], ["Ga", 0.8333, 0.6667, 0.4959], ["Ga", 0.8333, 0.1667, 0.4959], ["N", 0.1667, 0.6667, 0.482], ["N", 0.3333, 1.0, 0.482], ["N", 0.1667, 0.1667, 0.482], ["N", 0.3333, 0.5, 0.482], ["N", 0.5, 0.8333, 0.482], ["N", 0.5, 0.3333, 0.482], ["N", 0.6667, 0.6667, 0.482], ["N", 0.8333, 1.0, 0.482], ["N", 0.6667, 0.1667, 0.482], ["N", 0.8333, 0.5, 0.482], ["N", 0.0, 0.8333, 0.482], ["N", 1.0, 0.3333, 0.482], ["Ga", 0.1667, 0.6667, 0.4395], ["Ga", 0.3333, 1.0, 0.4395], ["Ga", 0.1667, 0.1667, 0.4395], ["Ga", 0.3333, 0.5, 0.4395], ["Ga", 0.5, 0.8333, 0.4395], ["Ga", 0.5, 0.3333, 0.4395], ["Ga", 0.6667, 0.6667, 0.4395], ["Ga", 0.8333, 1.0, 0.4395], ["Ga", 0.6667, 0.1667, 0.4395], ["Ga", 0.8333, 0.5, 0.4395], ["Ga", 0.0, 0.8333, 0.4395], ["Ga", 1.0, 0.3333, 0.4395], ["N", 0.0, 0.5, 0.4257], ["N", 0.1667, 0.8333, 0.4257], ["N", 0.0, 0.0, 0.4257], ["N", 0.1667, 0.3333, 0.4257], ["N", 0.3333, 0.6667, 0.4257], ["N", 0.3333, 0.1667, 0.4257], ["N", 0.5, 0.5, 0.4257], ["N", 0.6667, 0.8333, 0.4257], ["N", 0.5, 0.0, 0.4257], ["N", 0.6667, 0.3333, 0.4257], ["N", 0.8333, 0.6667, 0.4257], ["N", 0.8333, 0.1667, 0.4257], ["Ga", 0.0, 0.5, 0.3832], ["Ga", 0.1667, 0.8333, 0.3832], ["Ga", 0.0, 0.0, 0.3832], ["Ga", 0.1667, 0.3333, 0.3832], ["Ga", 0.3333, 0.6667, 0.3832], ["Ga", 0.3333, 0.1667, 0.3832], ["Ga", 0.5, 0.5, 0.3832], ["Ga", 0.6667, 0.8333, 0.3832], ["Ga", 0.5, 0.0, 0.3832], ["Ga", 0.6667, 0.3333, 0.3832], ["Ga", 0.8333, 0.6667, 0.3832], ["Ga", 0.8333, 0.1667, 0.3832], ["N", 0.1667, 0.6667, 0.3693], ["N", 0.3333, 1.0, 0.3693], ["N", 0.1667, 0.1667, 0.3693], ["N", 0.3333, 0.5, 0.3693], ["N", 0.5, 0.8333, 0.3693], ["N", 0.5, 0.3333, 0.3693], ["N", 0.6667, 0.6667, 0.3693], ["N", 0.8333, 1.0, 0.3693], ["N", 0.6667, 0.1667, 0.3693], ["N", 0.8333, 0.5, 0.3693], ["N", 0.0, 0.8333, 0.3693], ["N", 1.0, 0.3333, 0.3693], ["H", 0.3333, 1.0, 0.3472], ["H", 0.1667, 0.1667, 0.3472], ["H", 0.3333, 0.5, 0.3472], ["H", 0.5, 0.8333, 0.3472], ["H", 0.6667, 0.6667, 0.3472], ["H", 0.6667, 0.1667, 0.3472], ["H", 0.8333, 0.5, 0.3472], ["H", 0.0, 0.8333, 0.3472], ["H", 1.0, 0.3333, 0.3472], ["Ga", 0.004, 0.4963, 0.0034], ["Ga", 0.1666, 0.8346, 0.9998], ["Ga", 0.0017, 0.0051, 0.9961], ["Ga", 0.1748, 0.3366, 0.9991], ["Ga", 0.3335, 0.6702, 0.9981], ["Ga", 0.3347, 0.1667, 0.0101], ["Ga", 0.5031, 0.5078, 0.0007], ["Ga", 0.6696, 0.8351, 0.9992], ["Ga", 0.5066, 0.0051, 0.9989], ["Ga", 0.6596, 0.337, 0.9973], ["Ga", 0.8425, 0.6719, 0.9995], ["Ga", 0.835, 0.169, 0.0006], ["N", 0.1697, 0.6703, 0.0144], ["N", 0.3359, 0.9991, 0.014], ["N", 0.1666, 0.1669, 0.0141], ["N", 0.3352, 0.5059, 0.0137], ["N", 0.5023, 0.8357, 0.0129], ["N", 0.4982, 0.339, 0.0155], ["N", 0.6741, 0.6704, 0.0133], ["N", 0.8346, 0.0008, 0.0134], ["N", 0.6686, 0.1742, 0.0133], ["N", 0.8334, 0.4993, 0.0129], ["N", 0.0037, 0.8408, 0.0133], ["N", 0.0055, 0.3298, 0.0147], ["Ga", 0.1681, 0.6675, 0.0565], ["Ga", 0.3337, 0.997, 0.0573], ["Ga", 0.1633, 0.1663, 0.057], ["Ga", 0.3332, 0.501, 0.056], ["Ga", 0.5004, 0.8332, 0.0556], ["Ga", 0.5027, 0.3366, 0.0577], ["Ga", 0.6684, 0.668, 0.056], ["Ga", 0.8335, 0.9998, 0.0557], ["Ga", 0.6671, 0.168, 0.0557], ["Ga", 0.8327, 0.4998, 0.0559], ["Ga", 0.0003, 0.8348, 0.0557], ["Ga", 0.0005, 0.332, 0.0568], ["N", 0.0, 0.5, 0.0702], ["N", 0.1667, 0.8333, 0.0702], ["N", 0.0, 0.0, 0.0702], ["N", 0.1667, 0.3333, 0.0702], ["N", 0.3333, 0.6667, 0.0702], ["N", 0.3333, 0.1667, 0.0702], ["N", 0.5, 0.5, 0.0702], ["N", 0.6667, 0.8333, 0.0702], ["N", 0.5, 0.0, 0.0702], ["N", 0.6667, 0.3333, 0.0702], ["N", 0.8333, 0.6667, 0.0702], ["N", 0.8333, 0.1667, 0.0702], ["Ga", 0.0, 0.5, 0.1127], ["Ga", 0.1667, 0.8333, 0.1127], ["Ga", 0.0, 0.0, 0.1127], ["Ga", 0.1667, 0.3333, 0.1127], ["Ga", 0.3333, 0.6667, 0.1127], ["Ga", 0.3333, 0.1667, 0.1127], ["Ga", 0.5, 0.5, 0.1127], ["Ga", 0.6667, 0.8333, 0.1127], ["Ga", 0.5, 0.0, 0.1127], ["Ga", 0.6667, 0.3333, 0.1127], ["Ga", 0.8333, 0.6667, 0.1127], ["Ga", 0.8333, 0.1667, 0.1127], ["N", 0.1667, 0.6667, 0.1265], ["N", 0.3333, 1.0, 0.1265], ["N", 0.1667, 0.1667, 0.1265], ["N", 0.3333, 0.5, 0.1265], ["N", 0.5, 0.8333, 0.1265], ["N", 0.5, 0.3333, 0.1265], ["N", 0.6667, 0.6667, 0.1265], ["N", 0.8333, 1.0, 0.1265], ["N", 0.6667, 0.1667, 0.1265], ["N", 0.8333, 0.5, 0.1265], ["N", 0.0, 0.8333, 0.1265], ["N", 1.0, 0.3333, 0.1265], ["Ga", 0.1667, 0.6667, 0.169], ["Ga", 0.3333, 1.0, 0.169], ["Ga", 0.1667, 0.1667, 0.169], ["Ga", 0.3333, 0.5, 0.169], ["Ga", 0.5, 0.8333, 0.169], ["Ga", 0.5, 0.3333, 0.169], ["Ga", 0.6667, 0.6667, 0.169], ["Ga", 0.8333, 1.0, 0.169], ["Ga", 0.6667, 0.1667, 0.169], ["Ga", 0.8333, 0.5, 0.169], ["Ga", 0.0, 0.8333, 0.169], ["Ga", 1.0, 0.3333, 0.169], ["N", 0.0, 0.5, 0.1829], ["N", 0.1667, 0.8333, 0.1829], ["N", 0.0, 0.0, 0.1829], ["N", 0.1667, 0.3333, 0.1829], ["N", 0.3333, 0.6667, 0.1829], ["N", 0.3333, 0.1667, 0.1829], ["N", 0.5, 0.5, 0.1829], ["N", 0.6667, 0.8333, 0.1829], ["N", 0.5, 0.0, 0.1829], ["N", 0.6667, 0.3333, 0.1829], ["N", 0.8333, 0.6667, 0.1829], ["N", 0.8333, 0.1667, 0.1829], ["Ga", 0.0, 0.5, 0.2253], ["Ga", 0.1667, 0.8333, 0.2253], ["Ga", 0.0, 0.0, 0.2253], ["Ga", 0.1667, 0.3333, 0.2253], ["Ga", 0.3333, 0.6667, 0.2253], ["Ga", 0.3333, 0.1667, 0.2253], ["Ga", 0.5, 0.5, 0.2253], ["Ga", 0.6667, 0.8333, 0.2253], ["Ga", 0.5, 0.0, 0.2253], ["Ga", 0.6667, 0.3333, 0.2253], ["Ga", 0.8333, 0.6667, 0.2253], ["Ga", 0.8333, 0.1667, 0.2253], ["N", 0.1667, 0.6667, 0.2392], ["N", 0.3333, 1.0, 0.2392], ["N", 0.1667, 0.1667, 0.2392], ["N", 0.3333, 0.5, 0.2392], ["N", 0.5, 0.8333, 0.2392], ["N", 0.5, 0.3333, 0.2392], ["N", 0.6667, 0.6667, 0.2392], ["N", 0.8333, 1.0, 0.2392], ["N", 0.6667, 0.1667, 0.2392], ["N", 0.8333, 0.5, 0.2392], ["N", 0.0, 0.8333, 0.2392], ["N", 1.0, 0.3333, 0.2392], ["H", 0.3333, 1.0, 0.2613], ["H", 0.1667, 0.1667, 0.2613], ["H", 0.3333, 0.5, 0.2613], ["H", 0.5, 0.8333, 0.2613], ["H", 0.6667, 0.6667, 0.2613], ["H", 0.6667, 0.1667, 0.2613], ["H", 0.8333, 0.5, 0.2613], ["H", 0.0, 0.8333, 0.2613], ["H", 1.0, 0.3333, 0.2613], ["O", 0.1562, 0.4205, 0.8832], ["Sc", 0.1407, 0.9457, 0.7311], ["O", 0.0063, 0.4854, 0.6522], ["O", 0.4867, 0.0344, 0.7783], ["Sc", 0.5058, 0.8185, 0.6652], ["O", 0.8441, 0.1478, 0.9048], ["O", 0.7843, 0.6099, 0.8796], ["O", 0.6991, 0.6683, 0.7065], ["O", 0.8408, 0.1619, 0.6473], ["O", 0.5145, 0.055, 0.8399], ["O", 0.6706, 0.8298, 0.9579], ["La", 0.1892, 0.5455, 0.7917], ["O", 0.6339, 0.6173, 0.7629], ["N", 0.7746, 0.2048, 0.7979], ["Sc", 0.354, 0.3668, 0.8084], ["Sc", 0.0563, 0.6498, 0.7398], ["O", 0.138, 0.7815, 0.7027], ["O", 0.9146, 0.7201, 0.7487], ["O", 0.3964, 0.5694, 0.8112], ["La", 0.6722, 0.9997, 0.8723], ["O", 0.3328, 0.3746, 0.7634], ["O", 0.873, 0.4562, 0.9161], ["O", 0.0093, 0.0047, 0.7119], ["La", 0.8393, 0.8143, 0.8493], ["O", 0.1852, 0.0761, 0.7642], ["O", 0.5169, 0.5157, 0.6475], ["La", 0.9864, 0.086, 0.6655], ["La", 0.1105, 0.2373, 0.7378], ["Sc", 0.017, 0.6243, 0.9427], ["O", 0.9073, 0.0658, 0.8405], ["Sc", 0.1728, 0.4456, 0.6714], ["O", 0.8245, 0.8146, 0.7965], ["La", 0.1862, 0.924, 0.8076], ["Sc", 0.6843, 0.0613, 0.7655], ["O", 0.8743, 0.0654, 0.7641], ["La", 0.3814, 0.2936, 0.9383], ["O", 0.2087, 0.3341, 0.9595], ["O", 0.1459, 0.2949, 0.8167], ["Sc", 0.8492, 0.3552, 0.7648], ["La", 0.9432, 0.5428, 0.8693], ["O", 0.3451, 0.684, 0.9574], ["Sc", 0.6174, 0.2312, 0.8158], ["O", 0.4876, 0.785, 0.9004], ["La", 0.1248, 0.2033, 0.8627], ["O", 0.2426, 0.6235, 0.7439], ["O", 0.5636, 0.8414, 0.7737], ["Sc", 0.8312, 0.6264, 0.793], ["N", 0.2545, 0.1038, 0.6499], ["O", 0.4493, 0.2515, 0.8056], ["O", 0.1631, 0.8228, 0.9597], ["La", 0.7846, 0.272, 0.6823], ["O", 0.8369, 0.1708, 0.9604], ["O", 0.6488, 0.3273, 0.6519], ["O", 0.6588, 0.5884, 0.8262], ["Sc", 0.4795, 0.8963, 0.812], ["La", 0.4271, 0.3085, 0.6725], ["La", 0.3843, 0.59, 0.8673], ["O", 0.5077, 0.0174, 0.9593], ["O", 0.5082, 0.5277, 0.9608], ["La", 0.4479, 0.5679, 0.7305], ["N", 0.4724, 0.9787, 0.6545], ["O", 0.1033, 0.7136, 0.9038], ["O", 0.039, 0.4882, 0.9644], ["Sc", 0.8287, 0.9989, 0.9376], ["O", 0.516, 0.0498, 0.8969], ["O", 0.0281, 0.3417, 0.7685], ["La", 0.6967, 0.5437, 0.9282], ["O", 0.7173, 0.1975, 0.7344], ["Sc", 0.0028, 0.6505, 0.671], ["O", 0.2904, 0.4026, 0.6998], ["La", 0.8041, 0.8509, 0.7439], ["O", 0.9822, 0.5561, 0.7797], ["O", 0.5333, 0.3098, 0.8954], ["O", 0.1451, 0.7941, 0.6457], ["Sc", 0.9412, 0.1711, 0.802], ["La", 0.4473, 0.2259, 0.755], ["Sc", 0.6925, 0.6728, 0.6642], ["O", 0.0057, 0.2728, 0.6948], ["O", 0.8783, 0.6778, 0.9587], ["La", 0.0431, 0.3385, 0.9307], ["O", 0.3255, 0.6375, 0.651], ["La", 0.6759, 0.2118, 0.931], ["O", 0.2822, 0.0786, 0.9113], ["Sc", 0.5992, 0.4521, 0.861], ["O", 0.1915, 0.8348, 0.76], ["O", 0.3813, 0.3749, 0.8533], ["Sc", 0.7303, 0.5325, 0.7314], ["Sc", 0.2872, 0.9556, 0.6699], ["O", 0.8591, 0.9064, 0.8992], ["O", 0.9729, 0.7211, 0.8282], ["O", 0.8572, 0.6685, 0.6481], ["Sc", 0.4999, 0.6793, 0.9372], ["O", 0.1621, 0.3086, 0.6447], ["N", 0.7005, 0.8495, 0.6512], ["Sc", 0.6014, 0.7014, 0.8001], ["O", 0.7191, 0.3743, 0.8461], ["O", 0.7077, 0.4204, 0.7709], ["La", 0.0535, 0.9078, 0.9215], ["O", 0.592, 0.8221, 0.8363], ["Sc", 0.4058, 0.1231, 0.8757], ["La", 0.3904, 0.8678, 0.7361], ["O", 0.5427, 0.3852, 0.7177], ["O", 0.5075, 0.791, 0.7078], ["O", 0.213, 0.0475, 0.8513], ["N", 0.601, 0.3355, 0.9585], ["O", 0.4997, 0.5443, 0.9038], ["N", 0.0064, 0.0249, 0.9554], ["La", 0.3509, 0.8676, 0.9268], ["O", 0.3363, 0.0527, 0.7134], ["O", 0.2816, 0.7725, 0.817], ["O", 0.8921, 0.5083, 0.7119]]}, "structure_after_r2scan": {"lattice_angstrom": [[9.567, 5.524, 0.0], [-9.567, 5.524, 0.0], [0.0, 0.0, 46.107]], "sites_fractional": [["Ga", 0.999, 0.4935, 0.6105], ["Ga", 0.1668, 0.8262, 0.6068], ["Ga", 0.0004, 0.9948, 0.5976], ["Ga", 0.1655, 0.3293, 0.6055], ["Ga", 0.3294, 0.659, 0.6101], ["Ga", 0.3175, 0.1498, 0.6109], ["Ga", 0.4989, 0.4984, 0.6079], ["Ga", 0.6718, 0.8341, 0.6106], ["Ga", 0.4953, 0.9967, 0.6135], ["Ga", 0.6585, 0.3273, 0.6119], ["Ga", 0.8348, 0.6609, 0.6078], ["Ga", 0.8285, 0.1653, 0.6081], ["N", 0.1638, 0.6573, 0.5946], ["N", 0.3315, 0.9938, 0.5945], ["N", 0.165, 0.1638, 0.592], ["N", 0.3328, 0.4973, 0.594], ["N", 0.4993, 0.8293, 0.5967], ["N", 0.491, 0.3246, 0.5963], ["N", 0.6697, 0.665, 0.5947], ["N", 0.8338, 0.9998, 0.5937], ["N", 0.6602, 0.1625, 0.5959], ["N", 0.8311, 0.492, 0.596], ["N", 0.9991, 0.8267, 0.5932], ["N", 0.9975, 0.3307, 0.5942], ["Ga", 0.1666, 0.6643, 0.5525], ["Ga", 0.3347, 0.0001, 0.5528], ["Ga", 0.1698, 0.169, 0.5504], ["Ga", 0.3343, 0.5012, 0.5521], ["Ga", 0.4993, 0.8334, 0.5539], ["Ga", 0.499, 0.3317, 0.5536], ["Ga", 0.667, 0.6669, 0.5526], ["Ga", 0.8303, 0.0001, 0.5511], ["Ga", 0.664, 0.1658, 0.5535], ["Ga", 0.8327, 0.4974, 0.5532], ["Ga", 1.0, 0.8296, 0.5506], ["Ga", 0.9992, 0.3337, 0.5522], ["N", 0.0, 0.5, 0.5383], ["N", 0.1667, 0.8333, 0.5383], ["N", 0.0, 0.0, 0.5383], ["N", 0.1667, 0.3333, 0.5383], ["N", 0.3333, 0.6667, 0.5383], ["N", 0.3333, 0.1667, 0.5383], ["N", 0.5, 0.5, 0.5383], ["N", 0.6667, 0.8333, 0.5383], ["N", 0.5, 0.0, 0.5383], ["N", 0.6667, 0.3333, 0.5383], ["N", 0.8333, 0.6667, 0.5383], ["N", 0.8333, 0.1667, 0.5383], ["Ga", 0.0, 0.5, 0.4959], ["Ga", 0.1667, 0.8333, 0.4959], ["Ga", 0.0, 0.0, 0.4959], ["Ga", 0.1667, 0.3333, 0.4959], ["Ga", 0.3333, 0.6667, 0.4959], ["Ga", 0.3333, 0.1667, 0.4959], ["Ga", 0.5, 0.5, 0.4959], ["Ga", 0.6667, 0.8333, 0.4959], ["Ga", 0.5, 0.0, 0.4959], ["Ga", 0.6667, 0.3333, 0.4959], ["Ga", 0.8333, 0.6667, 0.4959], ["Ga", 0.8333, 0.1667, 0.4959], ["N", 0.1667, 0.6667, 0.482], ["N", 0.3333, 1.0, 0.482], ["N", 0.1667, 0.1667, 0.482], ["N", 0.3333, 0.5, 0.482], ["N", 0.5, 0.8333, 0.482], ["N", 0.5, 0.3333, 0.482], ["N", 0.6667, 0.6667, 0.482], ["N", 0.8333, 1.0, 0.482], ["N", 0.6667, 0.1667, 0.482], ["N", 0.8333, 0.5, 0.482], ["N", 0.0, 0.8333, 0.482], ["N", 1.0, 0.3333, 0.482], ["Ga", 0.1667, 0.6667, 0.4395], ["Ga", 0.3333, 1.0, 0.4395], ["Ga", 0.1667, 0.1667, 0.4395], ["Ga", 0.3333, 0.5, 0.4395], ["Ga", 0.5, 0.8333, 0.4395], ["Ga", 0.5, 0.3333, 0.4395], ["Ga", 0.6667, 0.6667, 0.4395], ["Ga", 0.8333, 1.0, 0.4395], ["Ga", 0.6667, 0.1667, 0.4395], ["Ga", 0.8333, 0.5, 0.4395], ["Ga", 0.0, 0.8333, 0.4395], ["Ga", 1.0, 0.3333, 0.4395], ["N", 0.0, 0.5, 0.4257], ["N", 0.1667, 0.8333, 0.4257], ["N", 0.0, 0.0, 0.4257], ["N", 0.1667, 0.3333, 0.4257], ["N", 0.3333, 0.6667, 0.4257], ["N", 0.3333, 0.1667, 0.4257], ["N", 0.5, 0.5, 0.4257], ["N", 0.6667, 0.8333, 0.4257], ["N", 0.5, 0.0, 0.4257], ["N", 0.6667, 0.3333, 0.4257], ["N", 0.8333, 0.6667, 0.4257], ["N", 0.8333, 0.1667, 0.4257], ["Ga", 0.0, 0.5, 0.3832], ["Ga", 0.1667, 0.8333, 0.3832], ["Ga", 0.0, 0.0, 0.3832], ["Ga", 0.1667, 0.3333, 0.3832], ["Ga", 0.3333, 0.6667, 0.3832], ["Ga", 0.3333, 0.1667, 0.3832], ["Ga", 0.5, 0.5, 0.3832], ["Ga", 0.6667, 0.8333, 0.3832], ["Ga", 0.5, 0.0, 0.3832], ["Ga", 0.6667, 0.3333, 0.3832], ["Ga", 0.8333, 0.6667, 0.3832], ["Ga", 0.8333, 0.1667, 0.3832], ["N", 0.1667, 0.6667, 0.3693], ["N", 0.3333, 1.0, 0.3693], ["N", 0.1667, 0.1667, 0.3693], ["N", 0.3333, 0.5, 0.3693], ["N", 0.5, 0.8333, 0.3693], ["N", 0.5, 0.3333, 0.3693], ["N", 0.6667, 0.6667, 0.3693], ["N", 0.8333, 1.0, 0.3693], ["N", 0.6667, 0.1667, 0.3693], ["N", 0.8333, 0.5, 0.3693], ["N", 0.0, 0.8333, 0.3693], ["N", 1.0, 0.3333, 0.3693], ["H", 0.3333, 1.0, 0.3472], ["H", 0.1667, 0.1667, 0.3472], ["H", 0.3333, 0.5, 0.3472], ["H", 0.5, 0.8333, 0.3472], ["H", 0.6667, 0.6667, 0.3472], ["H", 0.6667, 0.1667, 0.3472], ["H", 0.8333, 0.5, 0.3472], ["H", 0.0, 0.8333, 0.3472], ["H", 1.0, 0.3333, 0.3472], ["Ga", 0.0045, 0.4998, 0.0033], ["Ga", 0.1672, 0.8373, 0.9999], ["Ga", 0.001, 0.0068, 0.9963], ["Ga", 0.1734, 0.339, 0.9988], ["Ga", 0.3341, 0.6713, 0.9985], ["Ga", 0.3366, 0.1702, 0.0086], ["Ga", 0.504, 0.51, 0.0013], ["Ga", 0.6706, 0.838, 0.9996], ["Ga", 0.5053, 0.0053, 0.9984], ["Ga", 0.659, 0.3381, 0.9969], ["Ga", 0.8415, 0.6733, 0.0], ["Ga", 0.8335, 0.1709, 0.0], ["N", 0.1708, 0.6731, 0.0145], ["N", 0.3366, 0.002, 0.0138], ["N", 0.168, 0.1698, 0.0138], ["N", 0.335, 0.5069, 0.014], ["N", 0.5027, 0.8373, 0.0131], ["N", 0.4992, 0.3413, 0.0156], ["N", 0.6748, 0.6735, 0.0139], ["N", 0.8348, 0.0042, 0.0136], ["N", 0.667, 0.1742, 0.0132], ["N", 0.8336, 0.5009, 0.0131], ["N", 0.0039, 0.8421, 0.0136], ["N", 0.0045, 0.3322, 0.0144], ["Ga", 0.1683, 0.6679, 0.0564], ["Ga", 0.3339, 0.9979, 0.0569], ["Ga", 0.1639, 0.1667, 0.0566], ["Ga", 0.333, 0.501, 0.056], ["Ga", 0.5005, 0.8336, 0.0555], ["Ga", 0.5023, 0.3363, 0.0576], ["Ga", 0.6686, 0.6685, 0.0562], ["Ga", 0.8335, 0.0003, 0.0556], ["Ga", 0.6668, 0.1679, 0.0554], ["Ga", 0.8325, 0.4998, 0.0557], ["Ga", 0.0003, 0.835, 0.0557], ["Ga", 0.0004, 0.3322, 0.0564], ["N", 0.0, 0.5, 0.0702], ["N", 0.1667, 0.8333, 0.0702], ["N", 0.0, 0.0, 0.0702], ["N", 0.1667, 0.3333, 0.0702], ["N", 0.3333, 0.6667, 0.0702], ["N", 0.3333, 0.1667, 0.0702], ["N", 0.5, 0.5, 0.0702], ["N", 0.6667, 0.8333, 0.0702], ["N", 0.5, 0.0, 0.0702], ["N", 0.6667, 0.3333, 0.0702], ["N", 0.8333, 0.6667, 0.0702], ["N", 0.8333, 0.1667, 0.0702], ["Ga", 0.0, 0.5, 0.1127], ["Ga", 0.1667, 0.8333, 0.1127], ["Ga", 0.0, 0.0, 0.1127], ["Ga", 0.1667, 0.3333, 0.1127], ["Ga", 0.3333, 0.6667, 0.1127], ["Ga", 0.3333, 0.1667, 0.1127], ["Ga", 0.5, 0.5, 0.1127], ["Ga", 0.6667, 0.8333, 0.1127], ["Ga", 0.5, 0.0, 0.1127], ["Ga", 0.6667, 0.3333, 0.1127], ["Ga", 0.8333, 0.6667, 0.1127], ["Ga", 0.8333, 0.1667, 0.1127], ["N", 0.1667, 0.6667, 0.1265], ["N", 0.3333, 1.0, 0.1265], ["N", 0.1667, 0.1667, 0.1265], ["N", 0.3333, 0.5, 0.1265], ["N", 0.5, 0.8333, 0.1265], ["N", 0.5, 0.3333, 0.1265], ["N", 0.6667, 0.6667, 0.1265], ["N", 0.8333, 1.0, 0.1265], ["N", 0.6667, 0.1667, 0.1265], ["N", 0.8333, 0.5, 0.1265], ["N", 0.0, 0.8333, 0.1265], ["N", 1.0, 0.3333, 0.1265], ["Ga", 0.1667, 0.6667, 0.169], ["Ga", 0.3333, 1.0, 0.169], ["Ga", 0.1667, 0.1667, 0.169], ["Ga", 0.3333, 0.5, 0.169], ["Ga", 0.5, 0.8333, 0.169], ["Ga", 0.5, 0.3333, 0.169], ["Ga", 0.6667, 0.6667, 0.169], ["Ga", 0.8333, 1.0, 0.169], ["Ga", 0.6667, 0.1667, 0.169], ["Ga", 0.8333, 0.5, 0.169], ["Ga", 0.0, 0.8333, 0.169], ["Ga", 1.0, 0.3333, 0.169], ["N", 0.0, 0.5, 0.1829], ["N", 0.1667, 0.8333, 0.1829], ["N", 0.0, 0.0, 0.1829], ["N", 0.1667, 0.3333, 0.1829], ["N", 0.3333, 0.6667, 0.1829], ["N", 0.3333, 0.1667, 0.1829], ["N", 0.5, 0.5, 0.1829], ["N", 0.6667, 0.8333, 0.1829], ["N", 0.5, 0.0, 0.1829], ["N", 0.6667, 0.3333, 0.1829], ["N", 0.8333, 0.6667, 0.1829], ["N", 0.8333, 0.1667, 0.1829], ["Ga", 0.0, 0.5, 0.2253], ["Ga", 0.1667, 0.8333, 0.2253], ["Ga", 0.0, 0.0, 0.2253], ["Ga", 0.1667, 0.3333, 0.2253], ["Ga", 0.3333, 0.6667, 0.2253], ["Ga", 0.3333, 0.1667, 0.2253], ["Ga", 0.5, 0.5, 0.2253], ["Ga", 0.6667, 0.8333, 0.2253], ["Ga", 0.5, 0.0, 0.2253], ["Ga", 0.6667, 0.3333, 0.2253], ["Ga", 0.8333, 0.6667, 0.2253], ["Ga", 0.8333, 0.1667, 0.2253], ["N", 0.1667, 0.6667, 0.2392], ["N", 0.3333, 1.0, 0.2392], ["N", 0.1667, 0.1667, 0.2392], ["N", 0.3333, 0.5, 0.2392], ["N", 0.5, 0.8333, 0.2392], ["N", 0.5, 0.3333, 0.2392], ["N", 0.6667, 0.6667, 0.2392], ["N", 0.8333, 1.0, 0.2392], ["N", 0.6667, 0.1667, 0.2392], ["N", 0.8333, 0.5, 0.2392], ["N", 0.0, 0.8333, 0.2392], ["N", 1.0, 0.3333, 0.2392], ["H", 0.3333, 1.0, 0.2613], ["H", 0.1667, 0.1667, 0.2613], ["H", 0.3333, 0.5, 0.2613], ["H", 0.5, 0.8333, 0.2613], ["H", 0.6667, 0.6667, 0.2613], ["H", 0.6667, 0.1667, 0.2613], ["H", 0.8333, 0.5, 0.2613], ["H", 0.0, 0.8333, 0.2613], ["H", 1.0, 0.3333, 0.2613], ["O", 0.156, 0.4306, 0.8842], ["Sc", 0.138, 0.9497, 0.7294], ["O", 0.006, 0.488, 0.6524], ["O", 0.4875, 0.0423, 0.7769], ["Sc", 0.5031, 0.8171, 0.6648], ["O", 0.8329, 0.1502, 0.9042], ["O", 0.7786, 0.6123, 0.88], ["O", 0.6951, 0.6673, 0.7073], ["O", 0.8355, 0.1627, 0.6474], ["O", 0.5205, 0.0676, 0.8387], ["O", 0.6741, 0.8385, 0.9588], ["La", 0.1865, 0.5462, 0.7924], ["O", 0.6307, 0.6159, 0.7643], ["N", 0.7725, 0.2058, 0.7962], ["Sc", 0.3447, 0.3651, 0.8098], ["Sc", 0.0539, 0.6531, 0.7407], ["O", 0.1329, 0.7822, 0.7028], ["O", 0.9084, 0.7168, 0.7502], ["O", 0.3939, 0.5696, 0.8131], ["La", 0.6614, 0.0076, 0.8708], ["O", 0.3247, 0.3787, 0.7648], ["O", 0.8759, 0.4619, 0.9165], ["O", 0.0018, 0.0034, 0.711], ["La", 0.837, 0.8207, 0.8496], ["O", 0.1778, 0.0794, 0.7626], ["O", 0.5162, 0.5166, 0.6477], ["La", 0.9798, 0.0868, 0.6653], ["La", 0.105, 0.2389, 0.7378], ["Sc", 0.0144, 0.6327, 0.9425], ["O", 0.8939, 0.0676, 0.8411], ["Sc", 0.1713, 0.446, 0.6716], ["O", 0.8236, 0.8169, 0.7972], ["La", 0.1656, 0.9134, 0.8064], ["Sc", 0.6846, 0.0647, 0.7642], ["O", 0.8733, 0.0667, 0.7641], ["La", 0.3745, 0.3216, 0.9348], ["O", 0.2011, 0.3408, 0.9592], ["O", 0.1388, 0.3017, 0.8186], ["Sc", 0.8501, 0.36, 0.7633], ["La", 0.9478, 0.5544, 0.8684], ["O", 0.35, 0.685, 0.9581], ["Sc", 0.6228, 0.2431, 0.8135], ["O", 0.4995, 0.7937, 0.9008], ["La", 0.1122, 0.1999, 0.8646], ["O", 0.2388, 0.6272, 0.7444], ["O", 0.561, 0.844, 0.7735], ["Sc", 0.8205, 0.621, 0.7941], ["N", 0.2563, 0.1056, 0.6497], ["O", 0.4485, 0.2588, 0.8069], ["O", 0.1644, 0.83, 0.9598], ["La", 0.7849, 0.2786, 0.6829], ["O", 0.8297, 0.1735, 0.9601], ["O", 0.6468, 0.3285, 0.6519], ["O", 0.6551, 0.5962, 0.8272], ["Sc", 0.4764, 0.9062, 0.811], ["La", 0.4245, 0.3093, 0.6735], ["La", 0.385, 0.5885, 0.8675], ["O", 0.4992, 0.0109, 0.9588], ["O", 0.515, 0.5377, 0.962], ["La", 0.4439, 0.57, 0.7313], ["N", 0.4688, 0.976, 0.6543], ["O", 0.1023, 0.7257, 0.9038], ["O", 0.0424, 0.5011, 0.9645], ["Sc", 0.8269, 0.0032, 0.9369], ["O", 0.4706, 0.0409, 0.8959], ["O", 0.0249, 0.3437, 0.7688], ["La", 0.6983, 0.5413, 0.9283], ["O", 0.72, 0.201, 0.7331], ["Sc", 0.002, 0.6526, 0.671], ["O", 0.2886, 0.4053, 0.7001], ["La", 0.803, 0.851, 0.7448], ["O", 0.98, 0.5591, 0.7806], ["O", 0.5445, 0.3146, 0.8944], ["O", 0.1431, 0.7951, 0.6457], ["Sc", 0.9368, 0.1728, 0.8022], ["La", 0.4367, 0.2251, 0.756], ["Sc", 0.6905, 0.6726, 0.6648], ["O", 0.0045, 0.277, 0.6945], ["O", 0.8742, 0.6773, 0.9597], ["La", 0.0277, 0.3444, 0.93], ["O", 0.323, 0.6369, 0.6506], ["La", 0.6528, 0.2041, 0.9293], ["O", 0.2517, 0.1341, 0.9037], ["Sc", 0.6056, 0.4541, 0.8595], ["O", 0.1887, 0.842, 0.7589], ["O", 0.3804, 0.3696, 0.855], ["Sc", 0.7249, 0.5321, 0.7325], ["Sc", 0.2864, 0.9577, 0.6695], ["O", 0.8722, 0.9198, 0.8996], ["O", 0.965, 0.7175, 0.8294], ["O", 0.8544, 0.668, 0.6484], ["Sc", 0.5075, 0.687, 0.9378], ["O", 0.1613, 0.3089, 0.6449], ["N", 0.6984, 0.8482, 0.651], ["Sc", 0.5963, 0.7065, 0.8006], ["O", 0.7323, 0.39, 0.8432], ["O", 0.7024, 0.4164, 0.7724], ["La", 0.0632, 0.9257, 0.9214], ["O", 0.5867, 0.8293, 0.8359], ["Sc", 0.3896, 0.1384, 0.8728], ["La", 0.3878, 0.8707, 0.7357], ["O", 0.5388, 0.3839, 0.7187], ["O", 0.5028, 0.7916, 0.7074], ["O", 0.1955, 0.0453, 0.8481], ["N", 0.5988, 0.3351, 0.9586], ["O", 0.4889, 0.5406, 0.9062], ["N", 0.0007, 0.0249, 0.9561], ["La", 0.3441, 0.8536, 0.926], ["O", 0.3328, 0.0576, 0.7124], ["O", 0.2787, 0.7787, 0.8159], ["O", 0.8883, 0.506, 0.7139]]}, "definitions": "The barrier for holes is the channel's valence edge less the insulator's, and that for electrons is the insulator's conduction edge less the channel's. By our own rule, the glass's valence edge passes over one filled level for every 20 anions, which in oxides usually puts it 0.2 to 0.7 eV under the highest, and with nitrogen can put it further. Its conduction edge passes over up to as many empty levels that are spread over fewer than ten atoms.", "run_times": ["r²SCAN and HSE06 on the channel's crystal (4 atoms): 11 s on 16 vCPUs (Intel Xeon).", "melt, quench and vibrations of the glass with PET-MAD, 6 runs (97 atoms): 1,010 to 1,946 s each on 4 vCPUs (AMD EPYC, Intel Xeon).", "r²SCAN relaxation of the glass in the DFT code, 6 runs (97 atoms): 165 to 887 s each on 16 vCPUs (Intel Xeon).", "levels of the glass in the DFT code, once with HSE06 and twice with dielectric-dependent PBE0, 6 runs (97 atoms): 393 to 632 s each on 16 vCPUs (Intel Xeon).", "melt and quench of the insulator on the channel with PET-MAD, 10 runs (279 atoms): 744 to 1,573 s each on 16 vCPUs (AMD EPYC, Intel Xeon).", "r²SCAN relaxation of the stack in the DFT code, 10 runs (369 atoms): 526 to 1,465 s each on 16 vCPUs (AMD EPYC, Intel Xeon)."]}